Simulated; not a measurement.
{"formula": "YbRu3B2", "space_group": "P6/mmm", "property": "surface energy and work function", "of": {"face": "(1 1 -2 0)", "terminations": ["YbRuB2, with 2 Ru at 1.37 Å beneath it as cut", "2 Ru, with YbRuB2 at 1.37 Å beneath it as cut"]}, "method": {"name": "r²SCAN on a slab", "program": "dft"}, "notes": ["The cut breaks 28.2 Yb–Ru (3.12 Å), 14.1 Ru–B (2.17 Å), 14.1 Ru–Ru (2.74 Å) and 14.1 Yb–B (3.17 Å) bonds per nm², for the two new faces together.", "The slab's two sides differ, so its energy and stress are their means, and any pair of numbers is in the order of the terminations.", "The slab is bare and stoichiometric. A learned potential (PET-OMat) chose its cut and starting positions, from which r²SCAN relaxed it, with its middle held.", "The values leave out spin–orbit coupling.", "The remaining notes are on the crystal's structure and ground state.", "r²SCAN binds trivalent Yb too weakly, by about 0.6 eV for each Yb atom beyond its usual error, and divalent YbCl₂ by 0.4, in our tests against measurement. It also puts Yb's filled 4f levels too high, which narrows the gap of a compound of divalent Yb or closes it.", "r²SCAN can give a metal moments that are too large, or that the real one lacks, and can choose the wrong order."], "caution": "Some of these results are doubtful; see the notes after them.", "structure": {"cell": {"a": 5.487, "c": 2.98}, "sites": [["Yb", "1a", 0, 0, 0], ["Ru", "3g", 0.5, 0, 0.5], ["B", "2c", "1/3", "2/3", 0]], "relaxed_in": "r²SCAN", "starting_structure": "a measured one from the Crystallography Open Database", "slab": {"atoms": 24, "thickness_A": 11.0, "surface_cell": {"a": 2.98, "b": 9.5, "gamma": 90.0}}}, "values": {"mean_surface_energy_J_per_m2": null, "work_function_eV": null}, "ground_state": {"method": "r²SCAN", "program": "dft", "energy_above_hull_meV_per_atom": 0, "magnetic_order": "ferromagnetic", "kind_of_order_is_decided_in_this_method": false}, "notes_on_the_results": {"notes": ["Those differ slightly, which adds to the error of any difference between the runs, and can by itself fail a check.", "The slab, or the cell that it's set against, may not have kept the crystal's state of spins and orbitals. So its figures are unreliable, and none is given as a value.", "The remaining notes are on the crystal's structure and ground state.", "The magnetic order is undecided, since the lowest states are too close to rank with confidence.", "Spin–orbit coupling takes the ground state's density of states at the Fermi level from 0.98 to 1.40 per eV per atom. So large a change may come from a sharp peak, and is then unreliable."], "on_the_method": {"known_error": "None applies, since it gives no value."}}, "run_times": {"this_property": ["The learned potential PET-OMat, first guess at the structure, which DFT may not use (6 atoms): 12 s on 4 vCPUs (AMD EPYC).", "The learned potential PET-OMat, screening and relaxations of candidate slabs, 3 runs (at most 96 atoms): from 35 s (1 face) to 5.0 min (10 faces) on 16 vCPUs (AMD EPYC), summing to 6.8 min.", "r²SCAN relaxation in a fixed cell, 2 runs (spin-polarised, cell with vacuum): 62 s (18 atoms, 91 k-points, 5 steps) and 2.1 min (24 atoms, 52 k-points, 7 steps) on 16 vCPUs (AMD EPYC).", "r²SCAN single point, 3 runs (spin-polarised, cell with vacuum): from 84 s (18 atoms, 190 k-points) to 2.8 min (24 atoms, 114 k-points) on 16 vCPUs (AMD EPYC), summing to 5.8 min.", "r²SCAN single point, 3 runs (6 atoms, spin-polarised): from 2.1 min (2,200 k-points) to 13 min (2,660 k-points) on 4 vCPUs (AMD EPYC), summing to 24 min.", "r²SCAN single point, 2 runs (spin-polarised): 3.4 min (12 atoms, 1,320 k-points) and 11 min (24 atoms, 100 k-points, cell with vacuum) on 16 vCPUs (AMD EPYC).", "r²SCAN single point (48 atoms, 60 k-points, spin-polarised, cell with vacuum): 98 min on 32 vCPUs (Intel Xeon).", "r²SCAN relaxation in a fixed cell, with its SCF unconverged, 3 runs (spin-polarised, cell with vacuum): from 4.4 min (24 atoms, 49 k-points) to 31 min (48 atoms, 28 k-points) on 16 vCPUs (AMD EPYC), summing to 46 min.", "r²SCAN relaxation in a fixed cell, 2 runs (24 atoms, spin-polarised, cell with vacuum): 15 min (49 k-points, 4 steps) and 65 min (52 k-points, 5 steps) on 16 vCPUs (AMD EPYC).", "r²SCAN relaxation in a fixed cell (48 atoms, 28 k-points, spin-polarised, cell with vacuum, 7 steps): 3.1 h on 32 vCPUs (AMD EPYC).", "r²SCAN single point, with its SCF unconverged (48 atoms, 60 k-points, spin-polarised, cell with vacuum): 1.9 h on 16 vCPUs (AMD EPYC).", "Together these used 226 vCPU-hours.", "These runs were for 5 cuts of its faces together."]}}